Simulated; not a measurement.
{"formula": "BiAmV2O8", "space_group": "I-4m2", "property": "magnetic ground state among collinear orders", "method": {"name": "r²SCAN", "program": "dft", "known_error": "On compounds of Ce, Yb and the actinides in our tests, it told rightly whether a magnet has a net moment or is an antiferromagnet in 29 of 41, and gave moments to 30 of 43 that have no magnetic order."}, "notes": ["The moments are spins alone, and a site's is that within a sphere whose radius is about 0.4 of its atom's shortest bond.", "The values with spin–orbit coupling rest on a further run, with no atom moved and the spins started along c. All the others leave it out.", "Nearly all the compounds of Am from which the hull is built are copies of like elements' compounds, so a missing competing phase is likelier than usual.", "A partly filled 5f shell has several states in r²SCAN, and a calculation can end in one that is up to 0.1 eV per atom above the lowest, with another gap and another ranking of the magnetic orders. In our tests against measurement, r²SCAN bound trivalent americium too weakly, by about 0.8 eV for each Am atom, and tetravalent by 0.4. So it can make americium divalent where it really isn't.", "The moments on americium are the spins alone, without the orbital moment. In trivalent americium, the usual kind, the orbital moment cancels the spin, so americium may really have no moment.", "The fillings of the 5f orbitals in these states weren't compared, so some of the difference between them may not be a coupling of the spins.", "r²SCAN puts the filled 5f levels of americium too high and the empty ones too low, so the real gap may be much wider than r²SCAN's, as it was by 1.5 to 2 eV in our tests of three dioxides.", "The ground state's two gaps alone don't show whether spin–orbit coupling has inverted the bands.", "With spin–orbit coupling a gap in r²SCAN is usually too narrow, unless the bands are inverted, so it needn't be nearer the real one than the gap without."], "caution": "Some of these results are doubtful; see the notes after them.", "values": {"magnetic_order": "antiferromagnetic", "kind_of_order_is_decided_in_this_method": true, "net_moment_μB_per_formula_unit": 0.0, "site_moments_μB": {"Am": [5.43, -5.43]}, "with_spin_orbit": {"sizes_of_spin_moments_μB": {"Am": 5.23}}, "without_it_on_the_same_k_points": {"sizes_of_spin_moments_μB": {"Am": 5.43}}, "list_of_orders_from_another_structure_or_filling": [{"order": "the ground state's order (spins opposed in half of the Am–Am pairs at 6.08 Å, none at 6.43 Å and all at 7.31 Å)", "energy_meV_per_magnetic_atom": -155}, {"order": "spins opposed in half of the Am–Am pairs at 6.08 Å, all at 6.43 Å and half at 7.31 Å", "energy_meV_per_magnetic_atom": -102}, {"order": "spins opposed in all of the Am–Am pairs at 6.08 Å, none at 6.43 Å and none at 7.31 Å", "energy_meV_per_magnetic_atom": -102}, {"order": "parallel spins", "energy_meV_per_magnetic_atom": 0}]}, "structure": {"cell": {"a": 7.306, "c": 6.426}, "sites": [["Bi", "2a", 0, 0, 0], ["Am", "2c", 0, 0.5, 0.25], ["V", "2b", 0, 0, 0.5], ["V", "2d", 0, 0.5, 0.75], ["O", "8i", 0.1809, 0, 0.6702], ["O", "8i", 0.3196, 0, 0.0801]], "relaxed_in": "r²SCAN", "starting_structure": "a guess, made by putting other elements into another crystal's structure, with its cell estimated from like compounds, by learned potentials and a fit to DFT's volumes"}, "ground_state": {"method": "r²SCAN", "program": "dft", "energy_above_hull_meV_per_atom": 1}, "notes_on_the_results": {"notes": ["By their coarse meshes of k-points, the list's energies can be several meV off.", "Spins are opposed in half of the Am–Am pairs at 6.08 Å and in none at 6.43 Å. The spins form alternating (110) layers, 5.2 Å apart. With its spins parallel, the net moment is 6.00 μB per formula unit, which counts the spin outside the spheres too.", "This is the lowest state found from 14 collinear starts. The list's distances and energies, per Am, are from rougher runs with fewer k-points, on the structure to which parallel spins first relaxed. With the full k-points, and relaxed only where that promised a gain, this state lies 29 meV per Am below parallel spins. Relaxing this order promised next to no gain, so its structure is the one to which the parallel start relaxed. The list leaves out further states, from +12.8 up. In the list, the state at 0 is a metal.", "Parallel spins gain 127 meV per Am on leaving the crystal's symmetry, under which the electrons share a degenerate level's orbitals equally. That comes from filling some of those orbitals rather than others, together with the distortion, and mostly from the filling if the atoms hardly move. The comparison of the orders allows for it.", "Spin–orbit coupling, which the search of orders leaves out, splits an f shell's levels by itself, so the real crystal may gain nothing by distorting.", "The list is from before parallel spins gained 127 meV per Am, so its differences hold much of that gain, and aren't couplings of the spins."]}}